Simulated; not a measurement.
{"formula": "C10H16Cl4N6Pd", "space_group": "P-1", "property": "band gap", "method": {"name": "HSE06, without phonons or spin–orbit coupling, but for the values that name the coupling", "program": "dft", "known_error": ""}, "notes": ["Coordinates of k are in the reciprocal axes of the conventional cell."], "values": {"band_gap_eV": 2.38, "gap_type": "indirect", "valence_top_at": "zone-boundary point k = (0, 0.5, −0.5)", "conduction_bottom_at": "zone-boundary point k = (0.5, 0, −0.5)", "least_direct_gap_eV": 2.48, "least_direct_gap_at": "zone-boundary point k = (0, 0, 0.5)", "band_gap_with_spin_orbit_eV": 2.38}, "structure": {"cell": {"a": 6.794, "b": 7.839, "c": 7.812, "alpha": 101.6, "beta": 104.5, "gamma": 92.65}, "sites": [["Pd", "1a", 0, 0, 0], ["C", "2i", 0.2472, 0.2912, 0.4994], ["C", "2i", 0.2551, 0.4384, 0.6338], ["C", "2i", 0.3923, 0.7197, 0.3986], ["C", "2i", 0.4208, 0.2113, 0.4791], ["C", "2i", 0.4447, 0.5088, 0.7521], ["N", "2i", 0.2123, 0.7811, 0.4042], ["N", "2i", 0.3885, 0.5756, 0.2664], ["N", "2i", 0.474, 0.6531, 0.8835], ["H", "2i", 0.0937, 0.7565, 0.2912], ["H", "2i", 0.101, 0.2363, 0.4058], ["H", "2i", 0.1209, 0.5023, 0.6489], ["H", "2i", 0.2114, 0.8872, 0.5018], ["H", "2i", 0.2503, 0.5202, 0.1821], ["H", "2i", 0.3569, 0.7273, 0.8882], ["H", "2i", 0.3842, 0.2895, 0.0468], ["H", "2i", 0.4149, 0.0988, 0.3713], ["Cl", "2i", 0.0093, 0.7006, 0.9582], ["Cl", "2i", 0.2153, 0.0157, 0.8149]], "relaxed_in": "r²SCAN+rVV10", "starting_structure": "a measured one from the Crystallography Open Database"}, "ground_state": {"method": "r²SCAN+rVV10", "program": "dft", "energy_above_hull_meV_per_atom": 160, "band_gap_eV": 1.43, "magnetic_order": "none"}, "notes_on_the_results": {"notes": ["Spin–orbit coupling doesn't change the gap in r²SCAN on this structure, and so is taken not to change HSE06's."]}, "run_times": {"this_property": ["HSE06 single point with band energies (37 atoms, 48 k-points, bands at 5 k-points): 44 s on 32 vCPUs (Intel Xeon).", "r²SCAN single point, 2 runs (37 atoms): 8 s (36 k-points) and 16 s (112 k-points) on 16 vCPUs (AMD EPYC).", "r²SCAN single point with band energies, 2 runs (37 atoms, 36 k-points): 11 s (bands at 54 k-points) and 12 s (bands at 104 k-points) on 16 vCPUs (AMD EPYC).", "r²SCAN+SOC single point with band energies (37 atoms, 36 k-points, with a search for the band edges over many further k-points): 34 s on 16 vCPUs (Intel Xeon).", "Together these used 45 vCPU-minutes.", "Of these, the runs added for a study of the band edges with spin–orbit coupling (methods run: r²SCAN, r²SCAN+SOC) used 22 vCPU-minutes.", "A calculation may also rest on runs that weren't added for it."]}}